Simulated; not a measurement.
{"formula": "WMoSe4", "space_group": "P-6m2", "property": "Bader charges", "method": {"name": "r²SCAN+rVV10, with Bader's analysis of the density", "program": "our DFT code", "known_error": "In our tests on over 100 crystals, our DFT code's and VASP's mean charges of an element differed by 0.01 e in the median, and by about 0.3 e at most, in perchlorates, where our DFT code's match a calculation with all the electrons."}, "notes": ["Sites are numbered by element in the order of the structure's list, and are given only where an element's atoms differ by 0.05 e or more.", "A Bader charge is not an oxidation state: in a salt it's usually smaller, and in an alloy it also counts how the atoms share the space.", "Our own script averages the atoms' charges, and gives any maximum of the density on a bond between two like atoms of a non-metal or metalloid to those atoms.", "The values leave out spin–orbit coupling."], "caution": "The crystal's structure or ground state is in some doubt; see the notes after the results.", "values": {"mean_charges_e": {"W": 1.17, "Mo": 1.06, "Se": -0.56}, "charges_of_unlike_sites_e": {"Se1": -0.53, "Se2": -0.58}, "mean_basin_volumes_Å3": {"W": 14.2, "Mo": 13.8, "Se": 24.0}}, "structure": {"cell": {"a": 3.302, "c": 13.122}, "sites": [["W", "1a", 0, 0, 0], ["Mo", "1d", "1/3", "2/3", 0.5], ["Se", "2g", 0, 0, 0.3736], ["Se", "2h", "1/3", "2/3", 0.1269]], "relaxed_in": "r²SCAN+rVV10", "starting_structure": "a calculated one from the Alexandria database"}, "ground_state": {"method": "r²SCAN+rVV10", "program": "our DFT code", "energy_above_hull_meV_per_atom": 1, "magnetic_order": "none"}, "notes_on_the_results": {"notes": ["The remaining notes are on the crystal's structure and ground state.", "At its size, the gap in r²SCAN+rVV10 is typically 20 to 40% too narrow, by our tests, and can be under half the real one."]}, "run_times": {"this_property": ["Our DFT code, r²SCAN+rVV10 single point with Bader charges (6 atoms, 363 k-points): 11 s on 4 vCPUs (AMD EPYC)."]}}